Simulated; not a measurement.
{"formula": "Ca4Pd2Ag5", "space_group": "P2/m", "property": "optical response and colour of a metal", "method": {"name": "r²SCAN", "program": "dft", "known_error": "In our tests on 21 metals, its reflectance near 633 nm missed the measured one by 4 percentage points in the median, but by 19 to 28 in copper, TiN and AuAl₂, and in an earlier test by 38 in VN."}, "notes": ["The spectrum is that of independent particles, without local fields or spin–orbit coupling. The free electrons' damping isn't calculated, but taken as 0.1 eV. The transitions between bands are smeared by 0.1 eV, and their lifetimes, which would smooth peaks and dips, are left out.", "A reflectance is a flat surface's at normal incidence, and the colour is that of its mirror reflection in daylight. They and ε are means over polarisations. The film is free-standing and has that mean ε, and the sunlight is AM1.5G. The sphere is far smaller than the wavelength, and a value for a range is a mean over photon energy.", "r²SCAN puts the filled d bands of Ag too high, so any transitions from them begin too low, in a true metal by some tenths of an eV.", "The lowest plasmon is taken as the first energy at which ε₁ rises through zero with an ε₂ under 2, or under 5 if that zero is sharp. The strongest peak of energy loss can lie far higher. Over 8 eV ε₁ often grazes zero, so the plasmon can be many eV wide, and another zero could have counted. Its energy hasn't been tested against measurement."], "values": {"unscreened_plasma_energy_of_free_electrons_eV": 4.98, "least_unscreened_plasma_energy_over_polarisations_eV": 4.57, "polarisation_of_plasmon_and_onset": "in the direction in which the crystal conducts best", "lowest_plasmon_eV": 9.39, "interband_onset_eV": null, "reflectance_percent": {"450 nm": 50, "550 nm": 62, "633 nm": 63, "650 nm": 62}, "permittivity_at_633_nm": {"ε1": -7.4, "ε2": 11}, "interband_ε2": {"0.5 eV": 37, "0.75 eV": 25, "1 eV": 16, "1.25 eV": 17, "1.5 eV": 15, "2 eV": 11, "3 eV": 5.6, "5 eV": 3.5}, "plasmonic_quality_−ε1/ε2_at_633_nm": 0.67, "colour_CIELAB": {"L*": 83, "a*": -2, "b*": 10, "C*": 10}, "sunlight_absorbed_by_an_opaque_piece_percent": 36, "daylight_through_a_10_nm_film_percent": 41, "width_of_hyperbolic_range_eV": 0.0, "absorption_of_a_small_sphere_in_water_um2_per_um3": {"400 to 700 nm": 31, "700 to 1350 nm": 7.8}, "mean_interband_ε2_from_800_to_2500_nm": 20}, "structure": {"cell": {"a": 7.217, "b": 4.093, "c": 8.533, "beta": 94.76}, "sites": [["Ca", "2m", 0.269, 0, 0.5842], ["Ca", "2m", 0.2846, 0, 0.1358], ["Pd", "2n", 0.4121, 0.5, 0.3575], ["Ag", "1b", 0, 0.5, 0], ["Ag", "2n", 0.0299, 0.5, 0.3315], ["Ag", "2n", 0.3452, 0.5, 0.8694]], "relaxed_in": "r²SCAN", "starting_structure": "a calculated one from the Alexandria database"}, "ground_state": {"method": "r²SCAN", "program": "dft", "energy_above_hull_meV_per_atom": 51, "magnetic_order": "none"}, "notes_on_the_results": {"notes": ["The free electrons' plasma energy is 4.98 eV (5.5 at 28° from a, 4.8 at 23° from c and 4.6 along b). The plasmon is given for light polarised in the direction in which the crystal conducts best. With the transitions between bands, the lowest plasmon lies at 9.39 eV, where that polarisation's ε₁ rises through zero and ε₂, with the free electrons' part, is 1.1.", "For light polarised in the direction in which the crystal conducts best, the ε₂ of the transitions between bands is already over 1 at 0.3 eV, the lowest energy that is looked at, so no onset is given. A clear window, in which it stays under 1 just above the plasmon, is looked for only where the plasmon lies under 5 eV.", "At 633 nm, by axis, ε is −14 + 9.2i perpendicular to the bc plane, −11 + 12i along c and 2.6 + 13i along b. Depending on the polarisation, the reflectance runs from 43 to 76%, a contrast of 33 points.", "The absorption of a small sphere of it in water has no strong, clear peak between 0.5 and 5 eV, but rises to 87 μm² per μm³ by 5 eV. The sphere's plasmon needs ε₁ near −3.5 and a small ε₂.", "From 4.68 eV to 6.12 eV, ε₁ is negative for one polarisation and positive for another, and that is the widest of several such stretches. But to count as hyperbolic it has to be larger in size than ε₂ in both, and no such range is 0.05 eV wide. Within that stretch it comes nearest at 5.68 eV, where ε is −0.66 + 2.8i at 37° from a and 0.84 + 4.3i along b."]}, "run_times": {"this_property": ["r²SCAN single point with independent-particle optics (11 atoms, 240 k-points, 120-point k-mesh for the optics, 188 bands, k·p interpolation between the k-points): 54 s on 16 vCPUs (AMD EPYC)."]}}